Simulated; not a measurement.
{"formula": "Cr5Ga", "space_group": "Cmmm", "property": "plasma frequency and Fermi velocity", "method": {"name": "r²SCAN", "program": "The DFT code and BoltzTraP2 26.3.1", "known_error": "In our tests on 28 metals, its plasma frequencies missed the measured ones by 13% in the median and were mostly too high, most of all in the magnets Fe and FeSn, at 1.7 and 2.6 times the measured."}, "notes": ["BoltzTraP2 interpolated the bands from 2926 irreducible k-points. The sums over the Fermi surface are at 300 K, without spin–orbit coupling. The plasma frequency is Drude's, unscreened. All electrons are taken to have one mean free path λ, which isn't calculated. Correlations that make electrons heavier are left out.", "These are the figures of the magnetic order that is given, and can change much with that order.", "The remaining notes are on the crystal's structure and ground state.", "r²SCAN puts the magnetic metals Cr, Fe and Co too low in energy beside many of their compounds, so one that has been made can seem unstable, most of all where that element is among its competing phases.", "r²SCAN can give a metal moments that are too large, or that the real one lacks, and can choose the wrong order.", "r²SCAN's large moments on Cr made several metals' volumes over 5% too large in our tests."], "caution": "Some of these results are doubtful; see the notes after them.", "structure": {"cell": {"a": 4.219, "b": 12.648, "c": 2.997}, "sites": [["Cr", "2a", 0, 0, 0], ["Cr", "4i", 0, 0.3301, 0], ["Cr", "4j", 0, 0.1653, 0.5], ["Ga", "2c", 0.5, 0, 0.5]], "relaxed_in": "r²SCAN", "starting_structure": "a calculated one from the Alexandria database"}, "values": {"plasma_frequency_eV": 0.77, "rms_fermi_velocity_1e5_m_per_s": 2.94, "resistivity_times_mean_free_path_1e-16_ohm_m2": 291, "lowest_plasma_frequency_eV": 0.49, "highest_plasma_frequency_eV": 1.13, "resistivity_times_mean_free_path_along_best_axis_1e-16_ohm_m2": 176, "resistivity_times_mean_free_path_along_worst_axis_1e-16_ohm_m2": 451, "spin_polarisation_of_current_percent": 53}, "ground_state": {"method": "r²SCAN", "program": "dft", "energy_above_hull_meV_per_atom": 18, "magnetic_order": "ferrimagnetic"}, "notes_on_the_results": {"notes": ["The plasma frequency is 1.13 eV along c, 0.51 along b and 0.49 along a, with a root mean square of 0.77.", "The resistivity times λ is 176 × 10⁻¹⁶ Ω m² along c, 419 along b and 451 along a, with a harmonic mean of 291.", "The mean plasma frequency is 0.67 eV for the majority spin and 0.37 eV for the minority spin, which add in squares. In these sums the two spins have 0.01 and 0.02 states per eV and atom, with root-mean-square velocities of 4.68 and 1.70 × 10⁵ m/s. With one relaxation time, the current's spin polarisation is 53%, in favour of the majority spin.", "In this method it has few carriers, whose number rests on a slight overlap of the bands, so these figures are only rough."]}, "run_times": {"this_property": ["r²SCAN single point with band energies, 10 runs (6 atoms, 1,080 k-points, spin-polarised): from 11 s (bands at 161 k-points) to 25 s (bands at 975 k-points) on 16 vCPUs (AMD EPYC), summing to 3.0 min.", "BoltzTraP2, band interpolation and Boltzmann transport, 4 runs (6 atoms, 9 bands): from 5 s (161 irreducible k-points) to 55 s (2,926 irreducible k-points) on 4 vCPUs (AMD EPYC), summing to 76 s.", "Together these used 53 vCPU-minutes."]}}